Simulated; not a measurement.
{"formula": "AgZn", "space_group": "Cm", "property": "orbital make-up of the electronic states", "method": {"name": "r²SCAN, with Löwdin's projections of the states", "program": "our DFT code", "known_error": "In our tests on 61 crystals, our DFT code and VASP agreed within 0.05 eV on a centre and 1 point on a share nine times in ten, but another choice of orbitals often changes a share by 10 to 60% of itself, and typically moves a centre by 0.1 eV, or by 0.3 for an early metal's d and 0.7 for a metal's p."}, "notes": ["Our DFT code projects the states on free atoms' orbitals, made orthogonal by Löwdin's method, and our own script averages over energy, so counts and shares are approximate.", "A shell's centre is the mean energy of the middle 80% of its filled states, over all its element's atoms, and its marks are the means around their 10% and 90% points. Its count includes its share of the bonds, so a formally empty shell has one too.", "In our tests against measurement (in arXiv:1505.05245 and arXiv:2007.11150), r²SCAN put the d states of Zn and Cd 1.6 to 3.2 eV too high.", "Energies are from the Fermi level, and states are counted down to −12 eV, or −17 for Zn 3d. A shell may have gaps between its marks, so its centre is a mean and needn't be a level. Weight in a distant band can pull a mark far out, and the centre too.", "Densities of states are of both spins, and are converged to about 5%, except beside narrow peaks and in dips. Those at the Fermi level are averaged over about 0.1 eV, so beside a steep edge they take in its tail."], "caution": "Some of these results are doubtful; see the notes after them.", "structure": {"cell": {"a": 9.806, "b": 2.954, "c": 6.839, "beta": 109.55}, "sites": [["Ag", "2a", 0, 0, 0], ["Ag", "2a", 0.0218, 0, 0.5784], ["Ag", "2a", 0.3348, 0, 0.2289], ["Zn", "2a", 0.3191, 0, 0.6615], ["Zn", "2a", 0.6423, 0, 0.3453], ["Zn", "2a", 0.7019, 0, 0.8901]], "relaxed_in": "r²SCAN", "starting_structure": "a calculated one from the Alexandria database"}, "values": {"filled_shells": {"Ag 4d": {"electrons_per_atom": 9.9, "centre_eV": -5.28, "lower_mark_eV": -6.7, "upper_mark_eV": -4.2}, "Zn 3d": {"electrons_per_atom": 10.0, "centre_eV": -7.8, "lower_mark_eV": -8.2, "upper_mark_eV": -7.0}}, "states_at_the_fermi_level_per_eV_per_atom": 0.22, "mean_states_per_eV_per_atom_in_ranges_from_the_fermi_level": {"−1.5 to 0 eV": 0.27, "−0.3 to 0 eV": 0.24, "0 to 0.3 eV": 0.21, "0 to 1.5 eV": 0.21}, "shares_at_the_fermi_level_percent": {"Ag 4d": 7, "Zn 3d": 1, "the rest": 92}, "states_at_the_fermi_level_per_eV_per_atom_of_its_element": {"Ag 4d": 0.032, "Zn 3d": 0.004}}, "ground_state": {"method": "r²SCAN", "program": "our DFT code", "energy_above_hull_meV_per_atom": 12, "magnetic_order": "none"}, "notes_on_the_results": {"notes": ["Within 1.5 eV of the Fermi level the density of states, per eV and atom and averaged over about 0.1 eV, is highest (0.29) at −1.15 eV. Within 1.5 eV of the Fermi level it is lowest (0.20) at +0.40 eV.", "The rest of the states lies in shells that aren't named, such as most elements' outer s, or in no orbital, as between the atoms. At the Fermi level it is so large that the named shells are a poor description. Most metals' empty p shells aren't projected on, so their neighbours' counts and shares take in part of that weight."]}, "run_times": {"this_property": ["Our DFT code, r²SCAN single point with density of states (6 atoms, 1,014 k-points, 5,290-point k-mesh for the density of states): 2.0 min on 16 vCPUs (Intel Xeon)."]}}